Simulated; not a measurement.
{"series": "decomposition of an adsorbed fragment, as the reaction changes (crystal: AlAs; face: (110); cover of the other sites: none; site: two bonded surface atoms; other atom's group: H)", "what_changes": "the reaction", "about": "These values are gathered from the members' own records, and the series may have further members that aren't given here. A pair of members is compared in the methods that have both. The methods disagree on it if two put it in opposite orders, each by more than any stated margin, and it's otherwise too close to tell if one is within that margin. Signs are counted likewise. A percentage is null where the mean size is within the margin. Agreement between methods doesn't show that they're right.", "quantities": [{"quantity": "the barrier from the lowest earlier minimum on the surface to the saddle, in eV", "methods_and_checks": ["Plane-wave PAW DFT on slabs in VASP 6.6.1, with no zero-point terms. A learned potential proposed the structures, r²SCAN+rVV10 converged them, and any other method is a single point on those. This sort of step missed our check against measurements. Against a barrier that we estimated from the measured lifetime of SiH₃ on Si(001) and an assumed prefactor, with zero-point terms added and the lowest of our mechanisms, r²SCAN+rVV10 was 0.34 eV too low (36% of its size). On the same structures the error was 0.34 eV (37%) in HSE06-D3(BJ), 0.53 eV (56%) in rev-vdW-DF2, 0.40 eV (43%) in RPBE. These checks, and any counts of repeated searches, are from calculations in our DFT code, another code. On our DFT code's structures for 81 cases, VASP's barriers and energies differed from that code's by a mean 0.016 eV in r²SCAN+rVV10 (1.4% of their mean size), by 0.009 eV or less in HSE06-D3(BJ) and RPBE (under 1%), and by 0.031 eV in rev-vdW-DF2 (3%). In the 38 quickest of 64 cases that were repeated whole, r²SCAN+rVV10's values differed by a median 0.013 eV (1%). But three of those searches ended with another path or site, and had values up to fourfold, or 1.5 eV, apart. RPBE has no dispersion term, so can put a state that dispersion binds, as it does a large adsorbed molecule, far too high. The methods' agreement is therefore also counted without it."], "members": [{"member": "CH₃* → CH₂* + H*, at two bonded surface atoms (Al–CH₃ and As–H)", "r²SCAN+rVV10": 3.04, "HSE06-D3(BJ)": 3.19, "rev-vdW-DF2": 2.85, "RPBE": 3.0}, {"member": "PH₂* → PH* + H*, at two bonded surface atoms (Al–PH₂ and As–H)", "note": "Its value was withheld."}, {"member": "SH* → S* + H*, at two bonded surface atoms (Al–SH and As–H)", "note": "Only a part of the step has a saddle."}, {"member": "SiH₃* → SiH₂* + H*, at two bonded surface atoms (Al–SiH₃ and As–H)", "r²SCAN+rVV10": 0.85, "HSE06-D3(BJ)": 0.86, "rev-vdW-DF2": 0.76, "RPBE": 0.94}], "agreement": {"margin": 0.03, "all methods but RPBE": {"on_each_member's_sign": {"agree": 2, "disagree": 0}, "on_each_pair's_order": {"agree": 1, "disagree": 0}}, "all methods": {"on_each_member's_sign": {"agree": 2, "disagree": 0}, "on_each_pair's_order": {"agree": 1, "disagree": 0}}, "HSE06-D3(BJ) against r²SCAN+rVV10": {"on_each_member's_sign": {"agree": 2, "disagree": 0}, "on_each_pair's_order": {"agree": 1, "disagree": 0}, "mean_difference": 0.08, "mean_absolute_difference_as_percent_of_the_mean_size": 4.1, "mean_absolute_difference_in_changes_between_members_as_percent_of_their_mean_size": 6.4}, "rev-vdW-DF2 against r²SCAN+rVV10": {"on_each_member's_sign": {"agree": 2, "disagree": 0}, "on_each_pair's_order": {"agree": 1, "disagree": 0}, "mean_difference": -0.14, "mean_absolute_difference_as_percent_of_the_mean_size": 7.2, "mean_absolute_difference_in_changes_between_members_as_percent_of_their_mean_size": 4.6}, "RPBE against r²SCAN+rVV10": {"on_each_member's_sign": {"agree": 2, "disagree": 0}, "on_each_pair's_order": {"agree": 1, "disagree": 0}, "mean_difference": 0.025, "mean_absolute_difference_as_percent_of_the_mean_size": 3.3, "mean_absolute_difference_in_changes_between_members_as_percent_of_their_mean_size": 5.9}}}, {"quantity": "the largest rise on the whole way from the reactants to the products, any desorption included, in eV", "methods_and_checks": ["Plane-wave PAW DFT on slabs in VASP 6.6.1, with no zero-point terms. A learned potential proposed the structures, r²SCAN+rVV10 converged them, and any other method is a single point on those. This sort of step missed our check against measurements. Against a barrier that we estimated from the measured lifetime of SiH₃ on Si(001) and an assumed prefactor, with zero-point terms added and the lowest of our mechanisms, r²SCAN+rVV10 was 0.34 eV too low (36% of its size). On the same structures the error was 0.34 eV (37%) in HSE06-D3(BJ), 0.53 eV (56%) in rev-vdW-DF2, 0.40 eV (43%) in RPBE. These checks, and any counts of repeated searches, are from calculations in our DFT code, another code. On our DFT code's structures for 81 cases, VASP's barriers and energies differed from that code's by a mean 0.016 eV in r²SCAN+rVV10 (1.4% of their mean size), by 0.009 eV or less in HSE06-D3(BJ) and RPBE (under 1%), and by 0.031 eV in rev-vdW-DF2 (3%). In the 38 quickest of 64 cases that were repeated whole, r²SCAN+rVV10's values differed by a median 0.013 eV (1%). But three of those searches ended with another path or site, and had values up to fourfold, or 1.5 eV, apart. RPBE has no dispersion term, so can put a state that dispersion binds, as it does a large adsorbed molecule, far too high. The methods' agreement is therefore also counted without it."], "members": [{"member": "CH₃* → CH₂* + H*, at two bonded surface atoms (Al–CH₃ and As–H)", "r²SCAN+rVV10": 3.04, "HSE06-D3(BJ)": 3.19, "rev-vdW-DF2": 2.85, "RPBE": 3.0}, {"member": "PH₂* → PH* + H*, at two bonded surface atoms (Al–PH₂ and As–H)", "note": "Its value was withheld."}, {"member": "SH* → S* + H*, at two bonded surface atoms (Al–SH and As–H)", "note": "Only a part of the step has a saddle."}, {"member": "SiH₃* → SiH₂* + H*, at two bonded surface atoms (Al–SiH₃ and As–H)", "r²SCAN+rVV10": 0.85, "HSE06-D3(BJ)": 0.86, "rev-vdW-DF2": 0.76, "RPBE": 0.94}], "agreement": {"margin": 0.03, "all methods but RPBE": {"on_each_member's_sign": {"agree": 2, "disagree": 0}, "on_each_pair's_order": {"agree": 1, "disagree": 0}}, "all methods": {"on_each_member's_sign": {"agree": 2, "disagree": 0}, "on_each_pair's_order": {"agree": 1, "disagree": 0}}, "HSE06-D3(BJ) against r²SCAN+rVV10": {"on_each_member's_sign": {"agree": 2, "disagree": 0}, "on_each_pair's_order": {"agree": 1, "disagree": 0}, "mean_difference": 0.08, "mean_absolute_difference_as_percent_of_the_mean_size": 4.1, "mean_absolute_difference_in_changes_between_members_as_percent_of_their_mean_size": 6.4}, "rev-vdW-DF2 against r²SCAN+rVV10": {"on_each_member's_sign": {"agree": 2, "disagree": 0}, "on_each_pair's_order": {"agree": 1, "disagree": 0}, "mean_difference": -0.14, "mean_absolute_difference_as_percent_of_the_mean_size": 7.2, "mean_absolute_difference_in_changes_between_members_as_percent_of_their_mean_size": 4.6}, "RPBE against r²SCAN+rVV10": {"on_each_member's_sign": {"agree": 2, "disagree": 0}, "on_each_pair's_order": {"agree": 1, "disagree": 0}, "mean_difference": 0.025, "mean_absolute_difference_as_percent_of_the_mean_size": 3.3, "mean_absolute_difference_in_changes_between_members_as_percent_of_their_mean_size": 5.9}}}, {"quantity": "the reaction energy, in eV"}]}